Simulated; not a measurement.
{"material": "amorphous SiO₂/largely crystalline HfO₂ with an oxide layer of 75% Tm and 25% Po", "family": "dipole layers between amorphous silica and largely crystalline hafnia", "design": {"dopant": "Po", "codopant": "Tm", "share": 75}, "added_cations_1e14_per_cm2": {"Po": 1.81, "Tm": 5.44}, "method": "Learned potentials made this structure. NEP89 quenched the two films, and PET-MAD relaxed them, and then, with every mass set to 25 u, melted the middle of the stack at 5000 K, held it at 3200 K for 4.5 ps, cooled it to 1400 K in 9 ps and then to 100 K, and relaxed it. r²SCAN in our DFT code at 500 eV (PAW, Γ point, dipole correction) then relaxed it for up to 12 steps, towards 0.12 eV/Å. Atoms tagged 0 stayed where the potentials put them, and those tagged 2 moved as one body. The undoped stacks' and crystalline oxides' values were calculated beforehand in our DFT code, with the same PAW files. A threshold shift is the vacuum step of a blank, which is the same stack with a layer of HfO₂, less this stack's. The learned potential is poor for open 4f shells, so it melted Lu in place of Tm, and only the DFT relaxation tells the two apart. There Tm is trivalent, with its 4f electrons held in the core, so their levels are left out of the gap.", "check_against_measurements": "This method missed its check: for six elements, differences between mean shifts were 0.32 V off, where 0.25 was allowed and predicting no change gives 0.44. That supports a large change's direction, and not its size. The other quantities are unchecked. No measured shift was compared for Po. No measured shift was compared for Tm.", "limits": "There is no silicon channel, gate metal or fixed charge, and the layer was put at the interface by hand. The potentials have no explicit long-range electrostatics. PET-MAD's energies favour large dipoles more than r²SCAN's do, so it probably exaggerates differences between layers. The slab's free faces can set its gap. The melt's height is fixed by an assumed volume for each oxide, which the added thickness mostly repeats.", "note": "This is one small glass. Its step scatters from glass to glass by 0.6 to 1.2 V, depending on the layer, so only the mean of many is a prediction. A state's shares are as our DFT code divides it among the atoms, and another division would give other shares.", "caution": "Some of these results are doubtful; see the notes after them.", "zero_of_the_shifts": "The blank only adds HfO₂ to HfO₂, which should shift nothing, yet its vacuum step lies 0.26 ± 0.05 V from that of the stack with no layer, for an unknown cause. So the zero of these shifts is unsure by about that much, and those from the blank were mostly more negative than the measured ones.", "threshold_shift_of_all_cells_V": {"mean": -0.529, "standard_error": 0.073, "cells": 125, "mean_from_the_stack_with_no_layer": -0.262}, "r2SCAN": {"vacuum_step_hafnia_less_silica_eV": 0.002, "slab_gap_eV": 3.107, "highest_filled_state_shares": {"O": 0.95, "Si": 0.0, "Hf": 0.05, "Po": 0.0, "Tm": 0.0}, "lowest_empty_state_shares": {"O": 0.48, "Si": 0.02, "Hf": 0.03, "Po": 0.44, "Tm": 0.03}, "threshold_shift_V": -1.86, "largest_force_left_eV_per_angstrom": 0.059, "dopants": {"Po": {"effective_coordination_number": 3.2, "oxygen_bond_angstrom": 2.05, "share_of_its_oxygens_on_Si": 0.29, "share_of_its_oxygens_on_Hf": 0.43}, "Tm": {"effective_coordination_number": 5.39, "oxygen_bond_angstrom": 2.201, "share_of_its_oxygens_on_Si": 0.67, "share_of_its_oxygens_on_Hf": 0.44}}, "Si_O_Si_bridges": 37, "oxygens_on_one_Si": 22, "O_O_bonds": 0}, "structure_from_the_learned_potentials": {"cell_angstrom": [10.5, 10.5, 29.0], "elements": "O O Si O Si O O O O O Si Si O O O O O O O Si O O Si O O O O O Si O O O O Si O Si O Si O O Si O O O Si O O O Si O Si Si Si Si Si O O O O O O O O O Si Si Si Si O Si O Si Hf O O O Hf Hf O O O O O O Hf Hf O O O O O O O O O O O O O O O Hf Hf O O Hf Hf O O Hf Hf O O O Hf O O Hf Hf Hf O Hf O O O O O Hf O O Hf Hf O Hf O O O O Hf Hf O O Hf Hf O Po Tm O O Tm O Tm O Po Tm O O Tm O O Tm O O O O", "tags": "000100110111100000111011001101010000010101100100101111111100111110000000112212212121222121111221222222112111122221221122112121122211211112121112111111111111111111111", "positions_angstrom": [[3.497, 2.172, 6.101], [4.709, 10.22, 8.428], [0.591, 2.062, 8.463], [7.401, 2.585, 9.143], [2.102, 1.363, 6.111], [1.678, 7.81, 5.003], [0.796, 2.598, 10.017], [2.834, 0.383, 10.583], [9.574, 1.588, 8.119], [8.658, 0.66, 10.378], [6.03, 3.392, 8.994], [1.002, 4.232, 10.49], [5.33, 3.841, 10.367], [1.025, 2.388, 5.446], [9.637, 4.157, 6.194], [4.038, 8.484, 5.655], [7.383, 0.137, 8.07], [5.687, 0.768, 6.261], [1.075, 0.553, 12.754], [4.188, 4.787, 10.996], [0.26, 5.502, 9.74], [10.448, 8.305, 8.736], [4.326, 10.4, 10.035], [7.113, 8.774, 11.514], [1.365, 6.654, 7.384], [8.922, 6.267, 7.814], [8.734, 7.024, 10.356], [2.299, 7.753, 9.668], [2.509, 8.99, 5.761], [7.786, 6.681, 12.836], [2.26, 10.498, 5.236], [1.647, 2.606, 14.263], [4.19, 7.248, 8.032], [8.236, 1.189, 8.938], [9.948, 6.637, 5.468], [6.011, 10.142, 7.402], [7.526, 5.428, 5.774], [3.944, 7.543, 9.622], [5.747, 3.474, 6.176], [9.654, 8.551, 12.334], [4.978, 2.168, 6.715], [9.953, 6.237, 14.158], [2.692, 4.215, 10.561], [4.911, 2.234, 8.358], [9.001, 5.64, 6.323], [8.274, 4.378, 14.299], [5.216, 6.1, 6.136], [1.629, 1.094, 7.659], [8.497, 0.889, 14.687], [0.963, 3.523, 7.823], [8.302, 7.777, 11.746], [9.727, 6.729, 9.148], [0.818, 1.868, 18.36], [4.426, 3.798, 13.884], [8.328, 5.981, 14.191], [4.373, 6.26, 10.441], [5.759, 3.561, 14.758], [4.917, 9.919, 15.529], [6.573, 4.87, 8.229], [2.074, 9.091, 7.314], [9.588, 10.176, 14.558], [5.388, 0.81, 10.782], [9.596, 2.079, 14.584], [1.781, 8.309, 12.796], [9.998, 4.223, 17.428], [6.244, 4.941, 6.622], [4.938, 7.596, 6.664], [1.471, 7.997, 8.309], [6.199, 8.6, 6.936], [1.042, 6.544, 5.784], [1.518, 5.007, 5.501], [0.704, 3.779, 6.22], [9.828, 6.38, 19.821], [4.224, 0.172, 20.326], [6.318, 6.599, 22.182], [9.818, 4.076, 21.992], [2.862, 9.287, 19.913], [8.068, 5.484, 22.474], [8.064, 9.363, 23.928], [4.567, 8.064, 19.714], [6.318, 4.075, 21.99], [6.066, 0.092, 18.558], [2.818, 6.598, 22.183], [4.09, 2.296, 13.336], [4.567, 5.485, 22.474], [1.066, 0.236, 22.46], [8.071, 6.924, 23.994], [8.023, 0.033, 20.35], [9.817, 1.356, 22.174], [1.166, 10.401, 20.375], [6.09, 5.048, 18.094], [8.481, 7.943, 20.073], [7.604, 2.592, 19.622], [4.565, 9.364, 23.932], [4.568, 6.923, 23.997], [0.372, 3.438, 18.57], [6.315, 9.327, 21.978], [4.566, 4.11, 23.943], [9.818, 6.601, 22.172], [4.565, 1.668, 23.988], [9.818, 9.33, 21.976], [6.318, 8.073, 23.564], [6.456, 4.081, 19.884], [3.106, 10.125, 18.055], [2.818, 9.325, 21.978], [2.501, 3.544, 16.362], [7.797, 1.241, 18.218], [2.294, 2.088, 19.07], [7.253, 0.968, 13.679], [1.066, 5.484, 22.473], [9.818, 8.072, 23.559], [1.068, 4.11, 23.945], [1.067, 1.668, 23.991], [3.387, 4.497, 14.925], [2.818, 8.073, 23.565], [2.816, 1.351, 22.172], [4.393, 4.781, 12.582], [3.361, 9.185, 16.341], [9.817, 2.817, 23.572], [6.317, 2.817, 23.57], [8.319, 9.563, 18.153], [9.85, 9.577, 19.803], [8.066, 4.11, 23.946], [0.594, 8.002, 19.486], [2.816, 4.074, 21.989], [4.407, 5.387, 20.235], [1.156, 5.364, 20.341], [4.566, 0.235, 22.458], [1.062, 6.923, 23.994], [6.317, 1.351, 22.176], [6.695, 8.996, 19.732], [4.443, 1.376, 18.522], [8.067, 1.668, 23.992], [2.766, 4.074, 19.834], [1.123, 1.723, 16.749], [3.755, 1.981, 16.579], [8.717, 3.294, 17.095], [1.066, 9.363, 23.93], [0.812, 0.915, 14.875], [8.067, 0.238, 22.459], [3.104, 4.717, 17.934], [10.036, 0.918, 18.637], [4.694, 6.486, 18.41], [2.817, 2.817, 23.568], [4.628, 2.931, 19.741], [1.013, 9.45, 11.426], [2.343, 2.148, 12.128], [7.432, 6.409, 15.513], [8.035, 5.347, 20.377], [0.135, 8.235, 14.409], [4.48, 8.806, 10.425], [5.575, 1.414, 15.364], [3.656, 7.361, 16.96], [7.638, 8.491, 16.456], [10.409, 4.049, 14.069], [9.544, 8.023, 16.244], [7.744, 0.777, 16.108], [7.0, 4.286, 16.31], [9.598, 5.662, 18.002], [0.677, 4.013, 12.048], [7.114, 0.271, 11.69], [6.452, 7.684, 18.056], [1.678, 9.594, 15.325], [6.14, 2.278, 17.352], [0.542, 4.362, 16.157]]}, "structure_after_r2SCAN": {"cell_angstrom": [10.5, 10.5, 29.0], "elements": "O O Si O Si O O O O O Si Si O O O O O O O Si O O Si O O O O O Si O O O O Si O Si O Si O O Si O O O Si O O O Si O Si Si Si Si Si O O O O O O O O O Si Si Si Si O Si O Si Hf O O O Hf Hf O O O O O O Hf Hf O O O O O O O O O O O O O O O Hf Hf O O Hf Hf O O Hf Hf O O O Hf O O Hf Hf Hf O Hf O O O O O Hf O O Hf Hf O Hf O O O O Hf Hf O O Hf Hf O Po Tm O O Tm O Tm O Po Tm O O Tm O O Tm O O O O", "tags": "000100110111100000111011001101010000010101100100101111111100111110000000112212212121222121111221222222112111122221221122112121122211211112121112111111111111111111111", "positions_angstrom": [[3.497, 2.172, 6.101], [4.709, 10.22, 8.428], [0.591, 2.062, 8.463], [7.401, 2.583, 9.145], [2.102, 1.363, 6.111], [1.678, 7.81, 5.003], [0.807, 2.586, 10.012], [2.8, 0.325, 10.57], [9.574, 1.588, 8.119], [8.664, 0.633, 10.366], [6.028, 3.389, 8.996], [1.013, 4.231, 10.485], [5.325, 3.835, 10.361], [1.025, 2.388, 5.446], [9.637, 4.157, 6.194], [4.038, 8.484, 5.655], [7.383, 0.137, 8.07], [5.687, 0.768, 6.261], [1.028, 0.447, 12.741], [4.178, 4.778, 10.984], [0.263, 5.5, 9.738], [10.448, 8.305, 8.736], [4.298, 10.384, 10.033], [7.101, 8.732, 11.518], [1.365, 6.654, 7.384], [8.922, 6.267, 7.814], [8.709, 6.995, 10.331], [2.3, 7.74, 9.662], [2.509, 8.99, 5.761], [7.755, 6.582, 12.785], [2.26, 10.498, 5.236], [1.584, 2.501, 14.22], [4.19, 7.248, 8.032], [8.236, 1.189, 8.938], [9.948, 6.637, 5.468], [6.011, 10.142, 7.402], [7.526, 5.428, 5.774], [3.945, 7.531, 9.623], [5.747, 3.474, 6.176], [9.632, 8.461, 12.33], [4.978, 2.168, 6.715], [9.889, 6.148, 14.134], [2.689, 4.236, 10.508], [4.911, 2.234, 8.358], [9.001, 5.64, 6.323], [8.218, 4.295, 14.272], [5.216, 6.1, 6.136], [1.629, 1.094, 7.659], [8.442, 0.815, 14.68], [0.963, 3.523, 7.823], [8.273, 7.709, 11.737], [9.727, 6.723, 9.146], [0.757, 1.809, 18.34], [4.344, 3.776, 13.861], [8.258, 5.9, 14.169], [4.386, 6.247, 10.427], [5.673, 3.552, 14.733], [4.859, 9.874, 15.449], [6.573, 4.87, 8.229], [2.074, 9.091, 7.314], [9.516, 10.088, 14.529], [5.363, 0.804, 10.76], [9.544, 1.996, 14.555], [1.767, 8.19, 12.79], [9.936, 4.149, 17.405], [6.244, 4.941, 6.622], [4.938, 7.596, 6.664], [1.471, 7.997, 8.309], [6.199, 8.6, 6.936], [1.042, 6.544, 5.784], [1.518, 5.007, 5.501], [0.704, 3.779, 6.22], [9.721, 6.349, 19.76], [4.145, 0.18, 20.264], [6.214, 6.615, 22.115], [9.714, 4.092, 21.925], [2.792, 9.302, 19.86], [7.964, 5.5, 22.407], [7.96, 9.379, 23.861], [4.471, 8.054, 19.657], [6.214, 4.091, 21.923], [5.995, 0.059, 18.49], [2.714, 6.614, 22.116], [4.033, 2.281, 13.279], [4.464, 5.501, 22.407], [0.962, 0.252, 22.393], [7.967, 6.94, 23.927], [7.92, 0.034, 20.27], [9.713, 1.372, 22.107], [1.079, 10.392, 20.286], [6.004, 5.033, 18.04], [8.364, 7.932, 20.036], [7.506, 2.591, 19.563], [4.461, 9.38, 23.865], [4.464, 6.939, 23.93], [0.322, 3.384, 18.548], [6.211, 9.343, 21.911], [4.462, 4.126, 23.876], [9.714, 6.617, 22.105], [4.462, 1.684, 23.922], [9.714, 9.346, 21.909], [6.215, 8.089, 23.498], [6.363, 4.073, 19.838], [3.069, 10.095, 17.982], [2.714, 9.341, 21.911], [2.444, 3.485, 16.351], [7.735, 1.212, 18.2], [2.248, 2.057, 19.007], [7.199, 0.933, 13.668], [0.963, 5.5, 22.406], [9.714, 8.088, 23.492], [0.964, 4.126, 23.878], [0.963, 1.684, 23.924], [3.256, 4.445, 14.867], [2.714, 8.089, 23.498], [2.713, 1.367, 22.106], [4.349, 4.779, 12.57], [3.321, 9.135, 16.289], [9.714, 2.833, 23.505], [6.213, 2.833, 23.503], [8.256, 9.528, 18.091], [9.752, 9.544, 19.744], [7.962, 4.126, 23.879], [0.456, 7.973, 19.381], [2.712, 4.09, 21.922], [4.297, 5.385, 20.172], [1.047, 5.357, 20.269], [4.462, 0.251, 22.391], [0.959, 6.939, 23.927], [6.213, 1.367, 22.109], [6.596, 8.978, 19.71], [4.395, 1.361, 18.469], [7.963, 1.684, 23.926], [2.673, 4.065, 19.786], [1.059, 1.652, 16.726], [3.7, 1.944, 16.512], [8.676, 3.202, 17.053], [0.962, 9.379, 23.864], [0.752, 0.838, 14.877], [7.963, 0.254, 22.392], [3.021, 4.698, 17.876], [9.946, 0.895, 18.594], [4.615, 6.465, 18.363], [2.713, 2.833, 23.501], [4.544, 2.93, 19.668], [0.986, 9.345, 11.475], [2.266, 2.078, 12.113], [7.35, 6.352, 15.456], [7.923, 5.348, 20.308], [0.082, 8.146, 14.441], [4.488, 8.793, 10.417], [5.523, 1.368, 15.308], [3.62, 7.313, 16.869], [7.571, 8.442, 16.459], [10.357, 3.976, 14.057], [9.456, 7.939, 16.224], [7.67, 0.688, 16.081], [6.95, 4.231, 16.297], [9.49, 5.581, 17.949], [0.698, 3.978, 12.036], [7.092, 0.246, 11.678], [6.381, 7.66, 18.026], [1.617, 9.523, 15.304], [6.086, 2.254, 17.273], [0.482, 4.283, 16.134]]}, "notes_on_the_results": {"known_limit": "Where our DFT code holds a lanthanide's 4f shell in the core, it uses pslibrary's PAW files with an added f projector. That projector was set by agreement with VASP, so a repeat in VASP isn't wholly independent. "}, "run_times": ["melt and quench of 2 cells with the learned potential PET-MAD, 64 runs (165 atoms): 2,279 to 7,648 s each on 4 vCPUs (AMD EPYC, Intel Xeon).", "r²SCAN relaxation in our DFT code, 127 runs (165 atoms): 363 to 1,879 s each on 16 vCPUs (AMD EPYC, Intel Xeon).", "HSE06 single point in our DFT code, 4 runs (165 atoms): 775 to 1,304 s each on 16 vCPUs (AMD EPYC, Intel Xeon)."]}